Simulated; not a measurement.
{"formula": "Bi7O5F11", "space_group": "C2", "property": "surface energy and band edges", "of": {"face": "(1 1 0)", "terminations": ["F, with F at 0.32 Å and Bi at 0.65 Å beneath it as cut", "F, with BiF at 0.47 Å beneath it as cut"]}, "method": {"name": "r²SCAN on a slab", "program": "dft"}, "notes": ["The cut parts a slightly buckled plane of atoms, and a face that ends in the whole plane can have very different values.", "The cut breaks 13.5 Bi–F (2.43 to 2.80 Å) bonds per nm², besides 3.0 Bi–F (2.68 to 2.73 Å) contacts, for the two new faces together.", "The slab's two sides differ, so its energy and stress are their means, and any pair of numbers is in the order of the terminations.", "The slab is bare and stoichiometric. A learned potential (PET-OMat) chose its cut.", "The values leave out spin–orbit coupling.", "The remaining notes are on the crystal's structure and ground state.", "With spin–orbit coupling a gap in r²SCAN is usually too narrow, so it needn't be nearer the real one than the gap without."], "caution": "Some of these results are doubtful; see the notes after them.", "structure": {"cell": {"a": 13.547, "b": 5.536, "c": 9.178, "beta": 95.73}, "sites": [["Bi", "2a", 0, 0, 0], ["Bi", "4c", 0.0693, 0.6078, 0.7119], ["Bi", "4c", 0.1251, 0.0232, 0.4206], ["Bi", "4c", 0.193, 0.5953, 0.1392], ["O", "2b", 0, 0.8096, 0.5], ["O", "4c", 0.0573, 0.8233, 0.2257], ["O", "4c", 0.107, 0.7295, 0.9499], ["F", "2b", 0, 0.3037, 0.5], ["F", "4c", 0.0578, 0.3321, 0.2169], ["F", "4c", 0.1418, 0.972, 0.6918], ["F", "4c", 0.179, 0.2434, 0.981], ["F", "4c", 0.1894, 0.6587, 0.4643], ["F", "4c", 0.2439, 0.9671, 0.2419]], "relaxed_in": "r²SCAN", "starting_structure": "a measured one from the Crystallography Open Database", "slab": {"atoms": 92, "thickness_A": 20.5, "surface_cell": {"a": 7.32, "b": 9.18, "gamma": 95.3}}}, "values": {"mean_surface_energy_J_per_m2": null, "ionisation_energy_eV": null, "electron_affinity_eV": null}, "ground_state": {"method": "r²SCAN", "program": "dft", "energy_above_hull_meV_per_atom": 0, "magnetic_order": "none"}, "notes_on_the_results": {"notes": ["As cut, the slab has an electric field inside, from a polar cut or from charge that passes between its sides, and it wasn't relaxed. Another termination of this face needn't have one. Such a field tilts a slab's levels, and makes its energy depend on its thickness. So its figures are unreliable, and none is given as a value.", "The remaining notes are on the crystal's structure and ground state.", "Without spin–orbit coupling, a wide gap in r²SCAN of an oxide of Bi is typically within about 10% of the measured edge of absorption."], "on_the_method": {"known_error": "None applies, since it gives no value."}}, "run_times": {"this_property": ["The learned potential PET-OMat, first guess at the structure, which DFT may not use (23 atoms): 11 s on 4 vCPUs (AMD EPYC).", "The learned potential PET-OMat, screening and relaxations of candidate slabs, 6 runs: from 69 s (at most 128 atoms, 1 face) to 11 min (at most 128 atoms, 18 faces) on 16 vCPUs (AMD EPYC), summing to 21 min.", "r²SCAN single point, 11 runs: from 12 s (23 atoms, 54 k-points) to 7.8 min (92 atoms, 50 k-points, cell with vacuum) on 16 vCPUs (AMD EPYC), summing to 19 min.", "r²SCAN single point, 5 runs: from 23 s (23 atoms, 48 k-points) to 41 s (46 atoms, 6 k-points, cell with vacuum) on 4 vCPUs (AMD EPYC), summing to 2.7 min.", "r²SCAN relaxation in a fixed cell, 2 runs (6 k-points, cell with vacuum): 21 s (46 atoms, 6 steps) and 35 s (69 atoms, 5 steps) on 16 vCPUs (AMD EPYC).", "r²SCAN single point with band energies (69 atoms, 12 k-points, bands at 18 k-points, cell with vacuum): 77 s on 16 vCPUs (AMD EPYC).", "r²SCAN single point with band energies, 2 runs (23 atoms, bands at 1 k-point): 14 s (24 k-points) and 16 s (30 k-points) on 4 vCPUs (AMD EPYC).", "HSE06 single point with band energies (23 atoms, 24 k-points, bands at 5 k-points): 61 s on 16 vCPUs (AMD EPYC).", "HSE06 single point (46 atoms, 6 k-points, cell with vacuum): 84 s on 16 vCPUs (AMD EPYC).", "Together these used 12 vCPU-hours.", "These runs were for 7 cuts of its faces together."]}}